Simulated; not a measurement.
{"formula": "CaCrP2O7", "space_group": "P-1", "property": "relaxed structure and formation energy", "method": {"name": "r²SCAN+U (U = 1 eV on Cr)", "program": "dft", "known_error": "On oxides and halides with a U in our tests, it missed measured formation enthalpies by 0.03 eV per atom and volumes by 1% on average. Its competing phases and elements may have used any of our builds. Put on one zero, their energies agreed within 0.13 meV per atom in nine of ten, but about one magnetic run in fifty ended in another state."}, "notes": ["The hull is built from a list of measured and predicted phases of these elements, in the same method. Most of those were relaxed by a learned potential and then loosely by DFT, which in a few left the potential's cell as it was.", "The energies of the metals with a U, and of O₂, F₂ and Cl₂, each have a shift that is fitted to measured formation enthalpies.", "A label such as P1 counts that element's sites, in the structure's order.", "The formation energy is relative to fcc Ca, Cr's fitted energy, black P (measured enthalpies usually start from red P or else from white P, which lies higher) and O₂'s fitted energy.", "Our list of phases has no other structure of this formula, so none was compared.", "Its gap is called direct or indirect in the zone of the magnetic cell, which is twice as large as the crystal's primitive cell and folds its bands.", "In our tests on oxides, the gap in r²SCAN with a U missed measured ones by 0.5 eV on average, and was about as often too wide as too narrow.", "r²SCAN+U can choose the wrong magnetic order, or give one to a crystal that really has none."], "caution": "Some of these results are doubtful; see the notes after them.", "structure": {"cell": {"a": 6.239, "b": 6.467, "c": 7.058, "alpha": 82.7, "beta": 88.43, "gamma": 68.1}, "sites": [["Ca", "2i", 0.2152, 0.2637, 0.3829], ["Cr", "2i", 0.2309, 0.8855, 0.836], ["P", "2i", 0.2638, 0.7747, 0.3739], ["P", "2i", 0.3319, 0.3493, 0.8822], ["O", "2i", 0.103, 0.988, 0.2534], ["O", "2i", 0.1458, 0.6207, 0.4585], ["O", "2i", 0.1639, 0.5911, 0.8713], ["O", "2i", 0.2477, 0.1986, 0.7831], ["O", "2i", 0.3865, 0.8498, 0.5186], ["O", "2i", 0.4257, 0.2486, 0.0852], ["O", "2i", 0.4479, 0.6307, 0.2345]], "relaxed_in": "r²SCAN+U (U = 1 eV on Cr)", "before_relaxation": {"source": "a measured one from the Crystallography Open Database", "space_group": "P-1", "cell": {"a": 6.312, "b": 6.499, "c": 6.916, "alpha": 83.12, "beta": 88.37, "gamma": 67.72}, "sites": [["Ca", "2i", 0.2156, 0.2631, 0.3844], ["Cr", "2i", 0.2286, 0.8893, 0.8427], ["P", "2i", 0.265, 0.7729, 0.3688], ["P", "2i", 0.327, 0.3544, 0.881], ["O", "2i", 0.1134, 0.9774, 0.2341], ["O", "2i", 0.1452, 0.6238, 0.4555], ["O", "2i", 0.1595, 0.5949, 0.8756], ["O", "2i", 0.2479, 0.2036, 0.7773], ["O", "2i", 0.3753, 0.8572, 0.5183], ["O", "2i", 0.425, 0.2487, 0.0847], ["O", "2i", 0.4587, 0.6204, 0.2394]]}}, "values": {"formation_energy_eV_per_atom": -2.722, "energy_above_hull_meV_per_atom": 15, "band_gap_eV": 2.64, "gap_is_direct": false, "least_direct_gap_eV": 2.66, "density_g_per_cm3": 3.37, "volume_Å3_per_atom": 11.91, "magnetic_order": "antiferromagnetic", "kind_of_order_is_decided_in_this_method": true, "net_moment_μB_per_formula_unit": 0.0, "dimensions_of_bonding": 3, "is_polar": false, "nearest_neighbours_Å": {"P–O": 1.5, "Cr–O": 2.02, "Ca–O": 2.31}, "neighbours": {"Ca": "8 O at 2.31 to 2.80 Å [1 more O at 3.27 Å]", "Cr": "5 O (4 at 2.02 to 2.08 and 1 at 2.42 Å) [distorted CrO₅ square pyramid]", "P1 and P2": "4 O at 1.50 to 1.62 Å", "O1 and O6": "1 P at 1.53 Å, 1 Cr at 2.02 to 2.05 Å (P–O–Cr 125 to 136°) and 1 Ca at 2.43 to 2.44 Å", "O2": "1 P at 1.50 Å and 2 Ca at 2.31 and 2.39 Å", "O3 and O4": "1 P at 1.51 to 1.52 Å, 1 Cr at 2.05 to 2.08 Å (P–O–Cr 129 to 139°) and 1 Ca at 2.80 Å", "O5": "1 P at 1.52 Å, 2 Ca at 2.41 and 2.55 Å and 1 Cr at 2.42 Å", "O7": "2 P at 1.59 and 1.62 Å (136° apart)"}, "shortest_distances_of_other_pairs_Å": {"Ca–P": 3.07, "Ca–Cr": 3.59, "Cr–Cr": 3.63, "Ca–Ca": 3.77}, "lowest_mixture_of_other_formulas": [{"formula": "Ca2P2O7", "space_group": "P4_1", "share_of_atoms": 0.4, "formation_energy_eV_per_atom": -3.098}, {"formula": "CrPO4", "space_group": "Imma", "share_of_atoms": 0.327, "formation_energy_eV_per_atom": -2.47, "structure_is_from": "the Materials Project"}, {"formula": "CaCr2O(PO4)2", "space_group": "Pnma", "share_of_atoms": 0.255, "formation_energy_eV_per_atom": -2.711, "structure_is_from": "the Materials Project"}, {"formula": "P", "share_of_atoms": 0.018}], "energy_above_that_mixture_meV_per_atom": 15}, "measured": ["Measured at an unlisted temperature: a = 6.312 Å, b = 6.499 Å, c = 6.916 Å, α = 83.12°, β = 88.37° and γ = 67.72° (Maaß et al., Zeitschrift für anorganische und allgemeine Chemie 627, 2081, 2001; COD 1534853). The relaxed volume is 0.6% larger. In the measured cell, the relaxed fractional coordinates put every atom within 0.16 Å of its measured place.", "Measured: volume 11.85 Å³/atom (diffraction)."], "notes_on_the_results": {"notes": ["DFT reaches this structure both by itself and after a learned potential has taken the relaxation's first steps. No distortion of lower symmetry was looked for, except any that an order of spins or orbitals brings, so the crystal may be unstable against one.", "Through its 8 O, Ca shares edges with 2 Ca, 3 Cr and 1 P, and corners with 6 P. Through its 5 O, Cr shares edges with 3 Ca, and corners with 5 P. Through its 4 O, P1 shares an edge with 1 Ca, and corners with 3 Ca, 2 Cr and 1 P (P–O–P 136°). Through its 4 O, P2 shares corners with 3 Ca, 3 Cr and 1 P (P–O–P 136°).", "Occupations of the d shells' natural orbitals, out of 1 for each spin, with U = 1 eV on Cr: Cr, majority 0.99 × 2, 0.98, 0.95, 0.21 and minority 0.15, 0.07, 0.05, 0.03 × 2.", "The electrons with a U may settle in several states, and this is the lowest that a search found in this cell."]}, "run_times": {"relaxation_and_ground_state": ["The learned potential PET-OMat, first guess at the structure, which DFT may not use (22 atoms): 12 s on 4 vCPUs (Intel Xeon).", "r²SCAN+U single point, 6 runs (spin-polarised): from 21 s (22 atoms, 48 k-points) to 35 s (44 atoms, 12 k-points, light settings) on 4 vCPUs, summing to 2.9 min.", "r²SCAN+U single point, 20 runs (spin-polarised): from 8 s (22 atoms, 48 k-points, light settings) to 58 s (44 atoms, 84 k-points) on 16 vCPUs, summing to 5.8 min.", "r²SCAN+U single point (22 atoms, 168 k-points, spin-polarised): 4 s on one H100 GPU.", "r²SCAN+U search for the lowest filling of the orbitals, 3 runs (spin-polarised, light settings): from 24 s (22 atoms, 12 k-points) to 48 s (44 atoms, 6 k-points) on 4 vCPUs (Intel Xeon), summing to 1.9 min.", "r²SCAN+U relaxation, 2 runs (22 atoms, spin-polarised): 5 s (24 k-points, 7 steps) and 5 s (48 k-points, 8 steps) on one H100 GPU.", "r²SCAN+U single point with band energies, 2 runs (44 atoms, 84 k-points, spin-polarised): 68 s (bands at 53 k-points) and 7.1 min (bands at 83 k-points) on 16 vCPUs (AMD EPYC).", "Together these used 4.1 vCPU-hours and 14 s of an H100."]}}